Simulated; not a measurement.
{"formula": "La6AlSb2", "space_group": "P-62m", "property": "electric field gradients and quadrupole couplings", "method": {"name": "r²SCAN+rVV10", "program": "dft", "known_error": "In our tests on 74 crystals, none a known magnet or with a U, 83 quadrupole couplings lay typically 10% from the measured ones, but small ones can be far off, and in four salts with nearly degenerate d orbitals Fe's Mössbauer splittings were mostly 1.6 to 3 times too large."}, "notes": ["The gradients are for atoms at rest. Vzz is the tensor's principal value of largest size. A coupling is the size of eQVzz/h, for the isotope's tabulated quadrupole moment Q (Stone, IAEA, INDC(NDS)-0833, 2021). A site's number counts its element's sites in the structure's order.", "Spin–orbit coupling is left out, which can move the gradients at and beside Sb. In our tests it moved some heavy elements' by next to nothing, and Bi's in Bi₂Se₃ by over half.", "The gradients are those of the magnetic state, whose order, uneven filling of the orbitals or slight distortion can give a site a gradient or an asymmetry that the structure's symmetry forbids. Where it makes a site's atoms differ, the largest is given. An NQR line leaves out the hyperfine field of that order, which would split it.", "The remaining notes are on the crystal's structure and ground state.", "r²SCAN+rVV10 can give a metal moments that are too large, or that the real one lacks, and can choose the wrong order."], "caution": "Some of these results are doubtful; see the notes after them.", "values": {"sites": {"La1": {"Vzz_1e21_V_per_m2": -1.88, "asymmetry": 0.39, "isotope": "139La", "quadrupole_coupling_size_MHz": 9.37, "highest_NQR_line_MHz": 1.98}, "La2": {"Vzz_1e21_V_per_m2": 1.6, "asymmetry": 0.92, "isotope": "139La", "quadrupole_coupling_size_MHz": 7.95, "highest_NQR_line_MHz": 1.55}, "Al": {"Vzz_1e21_V_per_m2": -1.82, "asymmetry": 0.0, "isotope": "27Al", "quadrupole_coupling_size_MHz": 6.45, "highest_NQR_line_MHz": 1.94}, "Sb": {"Vzz_1e21_V_per_m2": 2.66, "asymmetry": 0.0, "Vzz_axis": "along c", "isotope": "121Sb", "quadrupole_coupling_size_MHz": 34.9, "highest_NQR_line_MHz": 10.5}}}, "structure": {"cell": {"a": 8.663, "c": 4.62}, "sites": [["La", "3f", 0.4125, 0, 0], ["La", "3g", 0.7523, 0, 0.5], ["Al", "1a", 0, 0, 0], ["Sb", "2d", "1/3", "2/3", 0.5]], "relaxed_in": "r²SCAN+rVV10", "starting_structure": "a calculated one from the Alexandria database"}, "ground_state": {"method": "r²SCAN+rVV10", "program": "dft", "energy_above_hull_meV_per_atom": 22, "magnetic_order": "ferromagnetic"}, "notes_on_the_results": {"notes": ["By Löwdin's projections, Sb's p orbital along the axis of Vzz holds 1.28 electrons, and the two across it 1.27 each on average. These counts move charge from anions to cations, so they compare only between sites with like neighbours, and to about 0.03 electron. In our tests an imbalance of under 0.2 electron followed the gradient poorly.", "At La1, La2 and Al, a coarser mesh of k-points may change the gradient by up to a quarter, or by 0.04 × 10²¹ V/m² where it is small.", "Where the asymmetry is near 1, Vzz's sign and axis say little."]}, "run_times": {"this_property": ["r²SCAN+rVV10 single point with electric field gradients, 2 runs (9 atoms, spin-polarised): 64 s (896 k-points) and 2.0 min (1,800 k-points) on 16 vCPUs (AMD EPYC).", "r²SCAN+rVV10 single point (9 atoms, 396 k-points, spin-polarised): 52 s on 16 vCPUs (AMD EPYC).", "Together these used 62 vCPU-minutes."]}}